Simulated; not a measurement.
{"formula": "Mn6FeIr", "space_group": "P4/mmm", "property": "magnetocrystalline anisotropy and orbital moments", "method": {"name": "r²SCAN with spin–orbit coupling, in the projected form, by second variation, summed by tetrahedra, without the spins' canting", "program": "dft", "known_error": "On 20 ferromagnetic metals in our tests, given their measured structures and orders, it had the measured easy direction for 16 and the anisotropy constant within a factor of two for 10, but another order can reverse its sign. r²SCAN has no unique form for spins that can tilt. On 60 random magnets with small cells, in the DFT code but with smearing, older PAW data and coarser k-meshes, the spin–orbit part in its multicollinear form, which we trust less, differed from the projected form's by a median of 21%, and had the other sign for 6."}, "notes": ["The anisotropy field is 2K/M, the magnetic hardness is √(K/μ₀M²), and the bound on the energy product is for a coercivity as large as that field.", "With so heavy an element, second variation can be a third off a self-consistent result.", "The anisotropy is for 0 K, and includes the dipolar energy. We haven't tested the orbital moments against measurements.", "The remaining notes are on the crystal's structure and ground state.", "r²SCAN puts the magnetic metals Cr, Fe and Co too low in energy beside many of their compounds, so one that has been made can seem unstable, most of all where that element is among its competing phases.", "A non-collinear magnetic order, of which none was calculated, may be lower.", "r²SCAN can give a metal moments that are too large, or that the real one lacks, and can choose the wrong order.", "r²SCAN's large moments on Mn made several metals' volumes over 5% too large in our tests."], "caution": "The crystal's structure or ground state is in some doubt; see the notes after the results.", "values": {"anisotropy_constant_MJ_per_m3": 3.68, "anisotropy_energy_meV_per_magnetic_atom": 0.36, "easy_axis": "[110]", "direction_is_clear_of_the_k_point_error": true, "anisotropy_field_T": 9.7, "magnetic_hardness_parameter": 2.26, "bound_on_the_energy_product_kJ_per_m3": 181, "spin_magnetisation_T": 0.95, "orbital_moments_μB": {"spins along [110]": {"Mn1": 0.017, "Mn2": 0.021, "Fe": 0.038, "Ir": 0.023}, "spins along [1 −1 0]": {"Mn1": 0.017, "Mn2": 0.022, "Fe": 0.05, "Ir": 0.028}}}, "structure": {"cell": {"a": 5.316, "c": 3.861}, "sites": [["Mn", "2e", 0, 0.5, 0.5], ["Mn", "4j", 0.2502, 0.2502, 0], ["Fe", "1b", 0, 0, 0.5], ["Ir", "1d", 0.5, 0.5, 0.5]], "relaxed_in": "r²SCAN", "starting_structure": "a calculated one from the Alexandria database"}, "ground_state": {"method": "r²SCAN", "program": "dft", "energy_above_hull_meV_per_atom": 23, "magnetic_order": "ferrimagnetic"}, "notes_on_the_results": {"notes": ["In the calculated order, spins are opposed in all of the Mn2–Mn2 pairs at 2.66 Å and in half of the Mn1–Mn2 pairs at 2.69 Å. An element's sites are numbered as they come in the structure. The real crystal's pattern can be another.", "Spin–orbit coupling is added to the collinear state by second variation. In r²SCAN the spin moments within atomic spheres are Mn1 3.48; Mn2 3.48 and −3.81; Fe 2.59; Ir 0.20 μB. The magnetic atoms are taken to be those of Mn1, Mn2 and Fe.", "The easiest direction is [110]. Spins along [1 −1 0] cost 0.358 meV per magnetic atom more, and along c, the hardest, 0.364. The barrier between the first two is K = 3.68 MJ/m³, to within about 0.05 from the k-points and how they are summed. The order has less symmetry than the crystal, and these directions are for one of its domains.", "In meV per magnetic atom, the energy along [1 −1 0] less that along [110] is made of +0.41 from spin–orbit coupling in second variation with smearing, −0.01 from removing the smearing and −0.05 from the dipolar fields between the atoms (without a sample's shape). Half the change in each element's spin–orbit energy is Mn +0.03, Fe −0.07, Ir +0.45. That splits what two elements cause together equally between them, and would add up to the first part if second order were exact.", "Orbital moments are means over a site's atoms, projected on orthogonalised (Löwdin) atomic orbitals, in second variation, and positive where parallel to the atom's spin.", "The dipolar part is summed over the spin density of the run without spin–orbit coupling. It leaves out each atom's field on itself, taking an atom to be all the points that lie nearest to it.", "In its projected form, r²SCAN sees the spin density only along the direction that is being tested, so a tilt of the spins away from that direction has no exchange field. Symmetry lets the spins cant when they lie along some of these directions. The projected form leaves out the energy of that canting, which can exceed the whole anisotropy, and reverse its sign.", "The finest k-mesh has 3,456 points. The directions' energies are summed on it by tetrahedra, which have no smearing but converge more slowly with the k-mesh. The density, the spin and orbital moments and the elements' shares have a Gaussian smearing of 0.1 eV. The PAW data and the cutoff, of 627 eV, are the defaults of the DFT code.", "The remaining notes are on the crystal's structure and ground state.", "In its magnetic order, a distortion strains the crystal by up to 2.6% and shifts atoms by up to 0.03 Å, which is averaged out in the structure that is given."]}, "run_times": {"this_property": ["r²SCAN single point (8 atoms, 432 k-points, spin-polarised): 41 s on 4 vCPUs (Intel Xeon).", "NumPy and SciPy, dipolar sum over the spin density: 5 s on 4 vCPUs (Intel Xeon).", "r²SCAN single point with force-theorem magnetic anisotropy, continued from the converged state (8 atoms, 432 k-points, 3,456-point k-mesh for the non-self-consistent bands, spin-polarised): 6.9 min on 4 vCPUs (Intel Xeon).", "Together these used 31 vCPU-minutes."]}}